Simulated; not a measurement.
{"formula": "Zn2FeNpO6", "space_group": "P-1", "property": "effective masses", "method": {"name": "r²SCAN+U without spin–orbit coupling or phonons, as the bare bands' conductivity masses, averaged over each edge's carriers at 300 K", "program": "The DFT code and BoltzTraP2 26.3.1"}, "notes": ["A carrier's mass is the harmonic mean over directions.", "The distance to the next band is the least at one k-point, among the states within 0.1 eV of the edge.", "A density-of-states mass is that of one band with both spins which would hold as many carriers.", "The moments are held in their order, which a real crystal may have lost at 300 K. Another order, even of nearly the same energy, can halve or double a heavy mass.", "These masses can depend strongly on the U, and with the same U two codes differed by a quarter in one of our tests. Real carriers in such a crystal may hop as small polarons, which are left out.", "In reality an actinide's 5f bands are much changed by spin–orbit coupling and by correlation, which are left out, so the figures for any edge that is made of them are only a rough guide.", "Coordinates of k are in the reciprocal axes of the conventional cell.", "The remaining notes are on the crystal's structure and ground state.", "A partly filled 5f shell has several states in r²SCAN, and a calculation can end in one that is up to 0.1 eV per atom above the lowest, with another gap and another ranking of the magnetic orders.", "The ground state's moments on neptunium are the spins alone, without the orbital moments that spin–orbit coupling brings. The real moments on neptunium, and their order, may be quite different, or they may vanish.", "r²SCAN puts the filled 5f levels of neptunium too high and the empty ones too low, so the real gap may be much wider than r²SCAN's, as it was by 1.5 to 2 eV in our tests of three dioxides.", "r²SCAN+U can choose the wrong magnetic order, or give one to a crystal that really has none."], "caution": "Some of these results are doubtful; see the notes after them.", "structure": {"cell": {"a": 5.245, "b": 5.312, "c": 5.714, "alpha": 90.58, "beta": 116.77, "gamma": 119.2}, "sites": [["Zn", "2i", 0.4346, 0.7194, 0.1394], ["Fe", "1a", 0, 0, 0], ["Np", "1g", 0, 0.5, 0.5], ["O", "2i", 0.1317, 0.7273, 0.2438], ["O", "2i", 0.1578, 0.8902, 0.7711], ["O", "2i", 0.4878, 0.599, 0.7654]], "relaxed_in": "r²SCAN+U (U = 2.5 eV on Fe)", "starting_structure": "a calculated one from the Alexandria database"}, "values": {"electron_mass_mₑ": 4.0, "electron_masses_by_direction_mₑ": {"at 13° from the normal to the ab plane": 3.6, "at 18° from [1−10]": 4.1, "at 13° from [110]": 4.5}, "electron_density_of_states_mass_mₑ": 2.4, "effective_density_of_conduction_states_at_300_K_per_cm3": 9.5e+19, "conduction_bottom_at": "zone-boundary point k = (0, 0, 0.5)", "distance_to_the_next_conduction_band_of_its_spin_eV": 0.21, "distance_to_the_conduction_bottom_of_the_other_spin_eV": 0.26, "hole_mass_mₑ": 6.6, "hole_masses_by_direction_mₑ": {"at 20° from [110]": 3.8, "at 20° from [011]": 8.4, "at 29° from a": 14}, "hole_density_of_states_mass_mₑ": 3.7, "effective_density_of_valence_states_at_300_K_per_cm3": 1.8e+20, "valence_top_at": "zone-boundary point k = (0.5, 0, 0)", "distance_to_the_next_valence_band_of_its_spin_eV": 1.78, "distance_to_the_valence_top_of_the_other_spin_eV": 0.91}, "ground_state": {"method": "r²SCAN+U", "program": "dft", "energy_above_hull_meV_per_atom": 104, "magnetic_order": "ferromagnetic"}, "notes_on_the_results": {"notes": ["HSE06 puts the conduction bottom at zone-boundary point k = (0.5, −0.5, 0), so the electrons' masses may differ from these.", "HSE06 puts the valence top at zone-boundary point k = (0.5, −0.5, 0), so the holes' masses may differ from these.", "The gap of these bands, 0.66 eV, is well under HSE06's, 1.84, so their edges may be other states than the real ones, or have other shapes."], "on_the_method": {"known_error": "We have no test on magnets or on bands as narrow as its electrons' and holes', whose masses depend strongly on the functional and the U, and whose real carriers often hop as small polarons."}}, "run_times": {"this_property": ["r²SCAN+U single point with band energies, 4 runs (10 atoms, 392 k-points, spin-polarised): from 51 s (bands at 293 k-points) to 3.1 min (bands at 320 k-points) on 16 vCPUs (Intel Xeon), summing to 6.5 min.", "BoltzTraP2, band interpolation and Boltzmann transport (10 atoms, 7 bands, 479 irreducible k-points): 9 s on 4 vCPUs (Intel Xeon).", "Together these used 1.7 vCPU-hours."]}}